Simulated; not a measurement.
{"formula": "ScMgAuAl", "space_group": "F-43m", "property": "orbital make-up of the electronic states", "method": {"name": "r²SCAN, with Löwdin's projections of the states", "program": "our DFT code", "known_error": "In our tests on 61 crystals, our DFT code and VASP agreed within 0.05 eV on a centre and 1 point on a share nine times in ten, but another choice of orbitals often changes a share by 10 to 60% of itself, and typically moves a centre by 0.1 eV, or by 0.3 for an early metal's d and 0.7 for a metal's p."}, "notes": ["Our DFT code projects the states on free atoms' orbitals, made orthogonal by Löwdin's method, and our own script averages over energy, so counts and shares are approximate.", "A shell's centre is the mean energy of the middle 80% of its filled states, over all its element's atoms, and its marks are the means around their 10% and 90% points. Its count includes its share of the bonds, so a formally empty shell has one too.", "Energies are from the Fermi level, and states are counted down to −12 eV, or −17 for Sc 3d and Al 3p. A shell may have gaps between its marks, so its centre is a mean and needn't be a level. Weight in a distant band can pull a mark far out, and the centre too.", "Densities of states are of both spins, and are converged to about 5%, except beside narrow peaks and in dips. Those at the Fermi level are averaged over about 0.1 eV, so beside a steep edge they take in its tail.", "The rest of the states lies in shells that aren't named, such as most elements' outer s, or in no orbital, as between the atoms. Most metals' empty p shells aren't projected on, so their neighbours' counts and shares take in part of that weight.", "The d shell of Sc is wide enough to take in part of the neighbours' states, so its weight in the filled states and at the Fermi level can be too high.", "These states are calculated without spin–orbit coupling, which would split Au 5d."], "structure": {"cell": {"a": 6.663}, "sites": [["Sc", "4a", 0, 0, 0], ["Mg", "4b", 0.5, 0.5, 0.5], ["Au", "4c", 0.25, 0.25, 0.25], ["Al", "4d", 0.75, 0.75, 0.75]], "relaxed_in": "r²SCAN", "starting_structure": "a calculated one from the Alexandria database"}, "values": {"filled_shells": {"Sc 3d": {"electrons_per_atom": 2.1, "centre_eV": -2.25, "lower_mark_eV": -5.6, "upper_mark_eV": -0.5}, "Au 5d": {"electrons_per_atom": 9.6, "centre_eV": -5.32, "lower_mark_eV": -5.9, "upper_mark_eV": -4.3}, "Al 3p": {"electrons_per_atom": 2.9, "centre_eV": -2.8, "lower_mark_eV": -6.1, "upper_mark_eV": -0.8}}, "states_at_the_fermi_level_per_eV_per_atom": 0.31, "mean_states_per_eV_per_atom_in_ranges_from_the_fermi_level": {"−1.5 to 0 eV": 0.41, "−0.3 to 0 eV": 0.27, "0 to 0.3 eV": 0.45, "0 to 1.5 eV": 0.7}, "shares_at_the_fermi_level_percent": {"Sc 3d": 41, "Al 3p": 29, "Au 5d": 7, "the rest": 23}, "states_at_the_fermi_level_per_eV_per_atom_of_its_element": {"Sc 3d": 0.51, "Au 5d": 0.093, "Al 3p": 0.36}}, "ground_state": {"method": "r²SCAN", "program": "our DFT code", "energy_above_hull_meV_per_atom": 118, "magnetic_order": "none"}, "notes_on_the_results": {"notes": ["Within 1.5 eV of the Fermi level the density of states, per eV and atom and averaged over about 0.1 eV, is highest (1.98) at +1.30 eV. Within 1.5 eV of the Fermi level it is lowest (0.21) at +0.50 eV."]}, "run_times": {"this_property": ["Our DFT code, r²SCAN single point with density of states (4 atoms, 9×9×9 k-mesh, 17×17×17 k-mesh for the density of states): 13 s on 4 vCPUs (AMD EPYC)."]}}